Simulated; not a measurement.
{"formula": "Mg2Ti3O8", "space_group": "P6_3mc", "property": "piezoelectric response", "method": {"name": "r²SCAN, from the Berry phases and stresses of strained cells, the Born charges and the vibrations at Γ, at 0 K", "program": "dft", "known_error": "In our tests of r²SCAN on three crystals like wurtzite, d₃₃ was 2 to 20% from the measured one, and a soft crystal's coefficients, or those whose electrons' and atoms' parts largely cancel, can be much further off."}, "notes": ["The remaining notes are on the crystal's structure and ground state.", "In a wide-gap oxide of Ti, V, Nb, Ta, Mo or W, the gap in r²SCAN is typically 0 to 15% below the measured edge of absorption, by our tests."], "caution": "The crystal's structure or ground state is in some doubt; see the notes after the results.", "structure": {"cell": {"a": 5.915, "c": 9.341}, "sites": [["Mg", "2b", "1/3", "2/3", 0], ["Mg", "2b", "1/3", "2/3", 0.3931], ["Ti", "6c", 0.1628, 0.8372, 0.6726], ["O", "2a", 0, 0, 0.0649], ["O", "2b", "1/3", "2/3", 0.7856], ["O", "6c", 0.1634, 0.8366, 0.2713], ["O", "6c", 0.4811, 0.5189, 0.5503]], "relaxed_in": "r²SCAN", "starting_structure": "a calculated one from the Materials Project"}, "values": {"largest_longitudinal_e_C_per_m2": null, "largest_longitudinal_d_pC_per_N": null, "largest_shear_d_pC_per_N": null, "size_of_hydrostatic_d_pC_per_N": null, "largest_longitudinal_g_mV_m_per_N": null, "largest_thickness_coupling_k2_percent": null, "largest_shear_thickness_coupling_k2_percent": null, "largest_clamped_film_e31f_C_per_m2": null, "largest_harvesting_figure_GPa": null, "e_C_per_m2": null, "d_pC_per_N": null}, "ground_state": {"method": "r²SCAN", "program": "dft", "energy_above_hull_meV_per_atom": 48, "magnetic_order": "none"}, "notes_on_the_results": {"notes": ["No reliable coefficients were found. A vibration at Γ is imaginary, at 84i cm⁻¹, so in r²SCAN the crystal would distort, unless zero-point motion or heat holds it. The response to a strain is given only at a minimum. That vibration's kinetic energy is 98% Ti. Moving the atoms along the vibration at 84i cm⁻¹ would lower the space group to P31c.", "The remaining notes are on the crystal's structure and ground state.", "Learned potentials relaxed some other structures of this formula and put them higher, and DFT didn't calculate them, so one may still be lower."]}, "run_times": {"this_property": ["r²SCAN DFPT Γ-point phonons, permittivity and Born charges with their ground state (26 atoms, 48 k-points, further k-points of its own for the field's response): 72 s on 16 vCPUs (AMD EPYC)."]}}